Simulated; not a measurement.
{"formula": "RbGdHgTe3", "space_group": "Cmcm", "property": "relaxed structure and formation energy", "method": {"name": "r²SCAN+rVV10", "program": "dft"}, "notes": ["A learned potential took the relaxation's first steps, and DFT finished it. No distortion of lower symmetry was looked for, except any that an order of spins or orbitals brings, so the crystal may be unstable against one.", "The values with spin–orbit coupling rest on a further run, with no atom moved and the spins started along c. All the others leave it out.", "The hull is built from a list of measured and predicted phases of these elements, in the same method. Most of those were relaxed by a learned potential and then loosely by DFT, which in a few left the potential's cell as it was.", "A label such as Te1 counts that element's sites, in the structure's order.", "Our list of phases has no other structure of this formula, so none was compared.", "Its gap is called direct or indirect in the zone of the magnetic cell, which is twice as large as the crystal's primitive cell and folds its bands.", "The gap in r²SCAN+rVV10 is typically 20 to 30% too narrow, by our tests.", "With spin–orbit coupling a gap in r²SCAN+rVV10 is usually too narrow, so it needn't be nearer the real one than the gap without.", "r²SCAN+rVV10 can choose the wrong magnetic order, or give one to a crystal that really has none."], "caution": "Some of these results are doubtful; see the notes after them.", "values": {"formation_energy_eV_per_atom": -1.153, "energy_above_hull_meV_per_atom": 0, "cohesive_energy_eV_per_atom": 3.38, "band_gap_eV": 1.29, "gap_is_direct": true, "least_direct_gap_eV": 1.29, "density_g_per_cm3": 6.5, "volume_Å3_per_atom": 35.16, "magnetic_order": "antiferromagnetic", "kind_of_order_is_decided_in_this_method": true, "net_moment_μB_per_formula_unit": 0.0, "formation_energy_with_spin_orbit_eV_per_atom": -1.158, "band_gap_with_spin_orbit_eV": 1.09, "dimensions_of_bonding": 3, "is_polar": false, "nearest_neighbours_Å": {"Hg–Te": 2.79, "Gd–Te": 3.13, "Rb–Te": 3.67}, "neighbours": {"Rb": "8 Te (2 at 3.67, 4 at 3.75 and 2 at 3.99 Å) and 2 Hg at 3.96 Å", "Gd": "6 Te (4 at 3.13 and 2 at 3.16 Å) [GdTe₆ octahedron, angles 85 to 95°]", "Hg": "4 Te (2 at 2.79 and 2 at 2.89 Å) [HgTe₄ tetrahedron, angles 102 to 118°]", "Te1": "2 Hg at 2.89 Å, 2 Gd at 3.16 Å and 2 Rb at 3.67 Å", "Te2": "1 Hg at 2.79 Å, 2 Gd at 3.13 Å and 3 Rb (2 at 3.75 and 1 at 3.99 Å)"}, "shortest_distances_of_other_pairs_Å": {"Gd–Hg": 3.76}, "lowest_mixture_of_other_formulas": [{"formula": "RbGdTe2", "space_group": "R-3m", "share_of_atoms": 0.667, "formation_energy_eV_per_atom": -1.633, "structure_is_by_analogy": true}, {"formula": "HgTe", "space_group": "F-43m", "share_of_atoms": 0.333, "formation_energy_eV_per_atom": -0.161, "structure_is_from": "the Materials Project"}], "energy_above_that_mixture_meV_per_atom": -11}, "structure": {"cell": {"a": 4.493, "b": 15.967, "c": 11.765}, "sites": [["Rb", "4c", 0, 0.2464, 0.25], ["Gd", "4a", 0, 0, 0], ["Hg", "4c", 0, 0.5422, 0.25], ["Te", "4c", 0, 0.928, 0.25], ["Te", "8f", 0, 0.3676, 0.547]], "relaxed_in": "r²SCAN+rVV10", "before_relaxation": {"source": "a calculated one from the Open Quantum Materials Database", "space_group": "Cmcm", "cell": {"a": 4.51, "b": 16.471, "c": 11.805}, "sites": [["Rb", "4c", 0, 0.2448, 0.25], ["Gd", "4a", 0, 0, 0], ["Hg", "4c", 0, 0.5405, 0.25], ["Te", "4c", 0, 0.9277, 0.25], ["Te", "8f", 0, 0.3707, 0.5458]]}}, "notes_on_the_results": {"notes": ["Through its 6 Te, Gd shares edges with 2 Gd and 4 Hg, and corners with 2 Gd (Gd–Te–Gd 137°). Through its 4 Te, Hg shares edges with 4 Gd, and corners with 2 Hg (Hg–Te–Hg 102°). That count leaves out Rb.", "The formation energy is relative to bcc Rb, ferromagnetic hcp Gd, solid Hg and trigonal Te.", "Its band edges weren't searched for again with spin–orbit coupling, so its gap with that may be too wide."], "on_the_method": {"known_error": "On compounds with a large volume per atom in our tests, it missed measured formation enthalpies by 0.06 eV per atom and volumes by 1.7% on average. Its competing phases and elements may have used any of our builds. Put on one zero, their energies agreed within 0.13 meV per atom in nine of ten, but about one magnetic run in fifty ended in another state."}}, "run_times": {"relaxation_and_ground_state": ["The learned potential PET-OMat, first guess at the structure, which DFT may not use (12 atoms): 7 s on 4 vCPUs (Intel Xeon).", "r²SCAN+rVV10 single point, 6 runs (12 atoms, spin-polarised): from 22 s (24 k-points, light settings) to 44 s (48 k-points, light settings) on 4 vCPUs (Intel Xeon), summing to 3.2 min.", "r²SCAN+rVV10 single point, 7 runs (24 atoms, spin-polarised, light settings): from 12 s (12 k-points) to 21 s (15 k-points) on 16 vCPUs (Intel Xeon), summing to 1.9 min.", "r²SCAN+rVV10 relaxation, 4 runs (spin-polarised): from 23 s (12 atoms, 144 k-points, 2 steps) to 82 s (24 atoms, 72 k-points, 2 steps) on 16 vCPUs (Intel Xeon), summing to 3.1 min.", "r²SCAN+rVV10 single point with band energies, 3 runs (24 atoms, spin-polarised): from 40 s (8 k-points, bands at 11 k-points) to 3.2 min (72 k-points, bands at 62 k-points) on 16 vCPUs (Intel Xeon), summing to 5.1 min.", "r²SCAN+rVV10+SOC single point with band energies (24 atoms, 8 k-points, bands at 11 k-points): 3.0 min on 16 vCPUs (Intel Xeon).", "Together these used 3.7 vCPU-hours."]}}